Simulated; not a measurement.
{"title": "A matched pair for the selective deposition of HfO₂: Hf(NEtMe)₄, with AcOH as the inhibitor, on W(110) and on Si₃N₄", "precursor": "Hf(NEtMe)₄ [tetrakis(ethylmethylamido)hafnium]", "inhibitor": "AcOH [acetic acid]", "co-reactant": "H₂O [water]", "series": ["Selective deposition: each precursor, after AcOH [acetic acid], on two surfaces. The first is bare W(110), and the second is amorphous Si₃N₄ with 4.3 NH₂ and 4.3 NH per nm²", "Selective deposition: Hf(NEtMe)₄ [tetrakis(ethylmethylamido)hafnium], after each inhibitor, on two surfaces. The first is bare W(110), and the second is amorphous Si₃N₄ with 4.3 NH₂ and 4.3 NH per nm²"], "method": "Plane-wave PAW DFT, on periodic slabs. Learned potentials quenched any glass and proposed the poses and paths, and r²SCAN+rVV10 refined the lowest, so it gives the structures, bond lengths and charges. The other functionals' energies are single points on those structures, with hybrids only where the slab has a gap. A lower pose or path may exist, and only a few sorts of first reaction were searched. On a layer those were up to three sorts at what is left of the surface, and one attack on the inhibitor.", "known_errors": "Such calculations failed our test of whether they predict a measured selectivity. A kinetic rule, which we fixed beforehand, turned their energies into a call of growth on one surface, on the other, or with no selectivity. It was right for 22 of 50 published cases (44%), where always saying “no selectivity” is right for 25. Of the 25 selective cases it got 6 and had 3 backwards, and it called 9 of the other 25 selective. Where all the functionals agreed it was right for 19 of 38. On 24 further cases it got 11, as does that same guess. This tests the slabs, the energies and that rule together, and says nothing of any one energy's accuracy. The simpler comparisons of rates that are given here weren't tested themselves, and neither they nor the methods' agreement should be read as a forecast of whether or where a film grows. Each surface is one small, ideal patch, which is taken to stay as it is. A rate is that of the most reactive site that was found, however scarce, so a face with few such sites can seem as reactive as one with many. Steps, grain boundaries, dirt, later reactions, the precursor's decomposition in the gas and the growth of nuclei are left out, so a ratio of first steps' rates isn't a film's selectivity. This method's transition states missed our check against measurements: r²SCAN+rVV10 put 18 of 19, mostly of small molecules on silicon and metals, lower against the gas than experiments do, and was off by 0.38 eV on average (76% of their mean size, or 3.7 decades in a rate at 250 °C), and rev-vdW-DF2 by 0.30 eV (59%). A second check judged r²SCAN+rVV10's mean errors by pass marks that we fixed beforehand. Its measurements are mostly of small molecules, and its desorptions mostly of weakly bound ones, near 200 K. The 55 free-energy barriers to desorption from metals were 22% off, mostly too high, which passes, but is no better than guessing one value for all (rev-vdW-DF2 was 30% off, mostly too low, and misses). Without Au and Ag r²SCAN+rVV10's error is 32%, which would miss. The 31 on bare oxides and graphite were 18% off, which passes (rev-vdW-DF2 was 29% off, and misses). The 20 prefactors of desorption were 1.5 decades off, mostly too high, which only just passes, but is no better than guessing one value for all. The 16 free-energy barriers to a first reaction on metals were 26% off, mostly too low, which misses (rev-vdW-DF2 was 26% off, mostly too low, and misses). The 14 free-energy barriers to a layer's decomposition on metals were 51% off, mostly too high, which misses, and is no better than guessing one value for all (rev-vdW-DF2 was 50% off, and misses). The worst was four times too high, in a perfect layer that left its fragments no free site, and 3 more layers gave no value. The 10 chances that a precursor reacts at a collision were 4.2 decades off, too high in 8, which misses, and is no better than guessing one value for all (rev-vdW-DF2 was 4.0 decades off, too high in 8, and misses). About half of those references are our estimates from the dose that saturates a face, whereas the calculation is for its best site. The 12 chances that H₂ or CH₄ reacts at a collision with a metal were 1.6 decades off, too high in 12, which passes (rev-vdW-DF2 was 1.0 decades off, too high in 10, and passes). The 43 full layers' densities were 27% off, which misses. On metals the outcome was right for 42 of 43 molecules that react on heating, and 18 of 27 that leave whole, which misses. Another 5 of its slowest cases hadn't ended. No rate was checked for a precursor of Mo, Ru or Hf, on a native oxide, or for any precursor on a layer. The Si₃N₄ slab isn't in its lowest form. The values here count from the slab as it was prepared, unless they say otherwise.", "definitions": "Energies are electronic ones, in eV, with no zero-point term. A binding energy, a top and a reaction energy count from the surface and the molecule apart, and are negative where they lie lower. A reaction's top is its highest saddle, or what stands in for one, and its products may lie higher still. Its barrier is that top above the whole molecule's bound state, as it's given. No barrier was searched between that state and the gas or a path's start, so the desorption barrier is taken as the binding's size. A reaction's values are those of the site where its path was followed, and its product may lie lower at another. A table of the fastest reaction's rates takes each method's own fastest at each temperature. But on a layer each reaction's way in from the gas was followed too, and gives the top where it's the harder step. A layer's loss counts from the intact layer, with any co-reactant apart. It's that of one of the better-held molecules, so a weaker one may go sooner, and the last ones later. A method that has no value for it is given r²SCAN+rVV10's in the fates. Those and the uptakes are a freshly dosed layer's, before any co-reactant. A star marks what is bound to the surface, and ·H a molecule or ligand that has taken up a hydrogen.", "rates": {"about": "Rates are by transition-state theory, from each named method's energies on r²SCAN+rVV10's structures, with a value for each temperature. The spread is the range of the methods' logarithms. rev-vdW-DF2 and optB88-vdW are close kin, so their agreement shows little. Gases are ideal, with their translation, rigid rotation, symmetry number and spin. Calculated vibrations are r²SCAN+rVV10's harmonic ones, of the whole molecule and of the surface's light atoms that it engages. A small imaginary one counts as real, and any under 50 cm⁻¹ is raised to that. Estimated vibrations come from a rule of ours, which turns a gas's rigid motions into soft vibrations and is fitted to calculated ones, so their prefactors are only typical ones. On 919 calculated states, most of them outside that fit, it misses the free energy's thermal part by 12% on average (about 13-fold in a rate at 280 °C), and by far more with bulky ligands, so it's shifted to match a like calculated state where there is one. For a bulky precursor that is bonded or reacting on an insulator's layer, that shift instead comes from fits of ours to how tightly its structure is held, made on about 4,000 calculated states. With each face left out in turn, they miss those states' thermal part by 5% on average (about threefold in a rate at 250 °C). They're less sure in the most crowded states, and at a top that is no saddle. On a conductor's layer the same fits are used, and are less sure, since they were made on insulators. They're corrected there by half of their mean miss on the clean face, for that precursor or else for others. Every site is taken to cover 0.2 nm², to match the calculated one, to ignore its neighbours and to trap each molecule that strikes it while it's empty. Desorption follows from that by detailed balance. “At once” marks a constant over kT/h, about 10¹³ s⁻¹, where this theory fails and no spread is given. A reaction's rate is how fast an unreacted site is converted for good, if that were its only reaction. A product can fall back until its by-product leaves, or until a further step uses it up, which is assumed to take a second. Only the time that a site spends unreacted is counted, so a rate can exceed that step's. A layer's group that leaves as a molecule counts as lost only once it's in the gas. An H atom that splits off an arriving molecule on a metal is assumed not to return. The rate includes the wait for a molecule, so it can't exceed the collisions, and methods that all reach that limit may still differ on the barrier. Tunnelling, other conformers and a weakly bound molecule's free gliding are left out, so the spread isn't the whole error. These are single steps on an ideal face, and not rates of growth.", "celsius": [150, 250, 350], "pressures_Pa": {"precursor": 10, "inhibitor": 100, "co-reactant": 100}}, "surfaces": {"W(110)": {"is": "bare W(110)", "work_function_eV": {"r²SCAN+rVV10": 4.99}}, "Si₃N₄": {"is": "amorphous Si₃N₄ with 4.3 NH₂ and 4.3 NH per nm²", "note": "This is one patch of 1.2 nm² of one glass, whose sites differ from each other and from other patches'. Its top has tetrahedra that share an edge, which may be unusually reactive.", "slab's_band_edges_from_the_vacuum_eV": {"r²SCAN+rVV10": {"highest_filled": -4.53, "lowest_empty": -0.76}, "HSE06-D3(BJ)": {"highest_filled": -5.15, "lowest_empty": -0.75}}}}, "precursor_on_the_clean_surfaces": {"W(110)": {"doubts": ["Some of these results are doubtful; see the notes after them."], "whole_molecule": {"held_by": "3 bonds between its Hf and the face's W and 3 bonds between its N and the face's W", "shortest_distances_Å": {"its Hf to the face's W": 3.0, "its N to the face's W": 2.31}, "its_most_stretched_bond": "Hf–N, by 7%", "bader_charge_of_the_bound_molecule_e": -0.41, "binding_energy_eV": {"r²SCAN+rVV10": -3.84, "rev-vdW-DF2": -3.23, "optB88-vdW": -3.2, "spread": "0.64 eV (17%)"}, "vibrations": "calculated", "desorption": {"log10_prefactor_per_second_at_250_C": 23.9, "log10_rate_constant_per_second": {"r²SCAN+rVV10": [-21.7, -12.9, -7.0], "rev-vdW-DF2": [-14.5, -7.1, -2.2], "optB88-vdW": [-14.1, -6.8, -1.9], "spread": [7.6, 6.1, 5.1]}}}, "fastest_reaction_by_r²SCAN+rVV10_at_250_C": {"equation": "Hf(NEtMe)₄ → C₁₂H₃₁HfN₄* + H*, by C–H scission", "doubts": ["Some of these results are doubtful; see the notes after them."], "sort": "scission of one of its C–H bonds", "lengths_at_its_top_Å": {"C–H, parting": 1.49}, "bader_charge_of_the_gas's_atoms_at_its_end_e": -1.27, "reaction_energy_eV": {"r²SCAN+rVV10": -4.76, "rev-vdW-DF2": -4.0, "optB88-vdW": -3.85, "spread": "0.91 eV (19%)"}, "vibrations": "calculated", "log10_prefactor_per_second_at_250_C": 12.9, "notes_on_the_results": {"doubts": ["On its path the molecule comes near its periodic image, so the values include that contact."]}}, "other_reactions": [{"equation": "Hf(NEtMe)₄ → Hf(NEtMe)₃* + NEtMe*", "doubts": ["Some of these results are doubtful; see the notes after them."], "r²SCAN+rVV10": {"reaction_energy_eV": -3.97}, "notes_on_the_results": {"doubts": ["At 250 °C its product mostly falls back.", "On its path the molecule comes near its periodic image, so the values include that contact.", "Its reaction energy is that of a lower form of the product, to which no way was calculated."]}}], "notes_on_the_results": {"doubts": ["The bound molecule comes within 2.4 Å of its periodic image, so its energy includes that contact."]}}, "Si₃N₄": {"cell": "2.33 nm², 210 atoms before the gas, 1×1 k-points and 510 eV", "whole_molecule": {"held_by": "1 bond between its Hf and the face's N and 1 hydrogen bond between its N and the face's H", "shortest_distances_Å": {"its Hf to the face's N": 2.6, "its N to the face's H": 2.13}, "bader_charge_of_the_bound_molecule_e": -0.02, "binding_energy_eV": {"r²SCAN+rVV10": -1.25, "optB88-vdW": -1.36, "HSE06-D3(BJ)": -1.36, "ωB97M-V": -1.38}, "vibrations": "calculated", "desorption": {"log10_prefactor_per_second_at_250_C": 21.3, "log10_rate_constant_per_second": {"r²SCAN+rVV10": [7.7, 10.4, 12.1], "rev-vdW-DF2": [10.9, 12.9, "at once"], "optB88-vdW": [6.4, 9.3, 11.2], "HSE06-D3(BJ)": [6.4, 9.3, 11.2], "ωB97M-V": [6.2, 9.1, 11.1], "spread": [4.7, 3.8, null]}}}, "fastest_reaction_by_r²SCAN+rVV10_at_250_C": {"equation": "N–H* + Hf(NEtMe)₄ → N–Hf(NEtMe)₃* + HNEtMe", "sort": "exchange of its NEtMe with the face's N–H", "lengths_at_its_top_Å": {"N–H, parting": 1.29, "H–N, forming": 1.33, "Hf–N, forming": 2.39}, "reaction_energy_with_the_by_product_in_the_gas_eV": {"r²SCAN+rVV10": -0.68, "rev-vdW-DF2": -0.57, "optB88-vdW": -0.83, "HSE06-D3(BJ)": -0.92, "ωB97M-V": -0.81, "spread": "0.35 eV (51%)"}, "the_same_with_the_product_settled_to_a_lower_form_which_the_rates_do_not_use_eV": {"rev-vdW-DF2": -0.86, "optB88-vdW": -1.12, "HSE06-D3(BJ)": -1.21, "ωB97M-V": -1.11}, "desorption_barrier_of_the_by_product_eV": {"r²SCAN+rVV10": 0.59, "rev-vdW-DF2": 0.47, "optB88-vdW": 0.63, "HSE06-D3(BJ)": 0.5, "ωB97M-V": 0.66, "spread": "0.19 eV (32%)"}, "vibrations": "calculated", "log10_prefactor_per_second_at_250_C": 12.5}, "other_reactions": [{"equation": "Hf(NEtMe)₄ → HfC₁₂H₃₂N₄*, with new covalent bonds, with further changes of bonds", "doubts": ["Some of these results are doubtful; see the notes after them."], "r²SCAN+rVV10": {"reaction_energy_eV": -2.15}, "notes_on_the_results": {"doubts": ["Bonds other than its own changed too, and the energies include that.", "Its reaction energy is that of a lower form of the product, to which no way was calculated."]}}]}}, "inhibitor_on_the_clean_surfaces": {"W(110)": {"doubts": ["Some of these results are doubtful; see the notes after them."], "whole_molecule": {"held_by": "1 bond between its C and the face's W and 3 bonds between its O and the face's W", "shortest_distances_Å": {"its C to the face's W": 2.2, "its O to the face's W": 2.11}, "its_most_stretched_bond": "C–O, by 21%", "bader_charge_of_the_bound_molecule_e": -1.06, "binding_energy_eV": {"r²SCAN+rVV10": -2.12, "rev-vdW-DF2": -1.82, "optB88-vdW": -1.83, "spread": "0.30 eV (14%)"}, "vibrations": "calculated", "desorption": {"log10_prefactor_per_second_at_250_C": 18.9, "log10_rate_constant_per_second": {"r²SCAN+rVV10": [-5.9, -1.2, 2.0], "rev-vdW-DF2": [-2.4, 1.7, 4.5], "optB88-vdW": [-2.5, 1.6, 4.4], "spread": [3.5, 2.9, 2.5]}}}, "fastest_reaction_by_r²SCAN+rVV10_at_250_C": {"equation": "AcOH → OAc* + H*, by O–H scission", "sort": "scission of its O–H bond", "lengths_at_its_top_Å": {"O–H, parting": 1.28}, "bader_charge_of_the_gas's_atoms_at_its_end_e": -1.18, "vibrations": "calculated and estimated", "log10_prefactor_per_second_at_250_C": 15.1}, "other_reactions": [{"equation": "AcOH → C₂H₃O₂* + H*, by C–H scission", "doubts": ["Some of these results are doubtful; see the notes after them."], "notes_on_the_results": {"doubts": ["Its reaction energy is that of a lower form of the product, to which no way was calculated."]}}], "notes_on_the_results": {"doubts": ["The bound molecule has a bond far longer than in the gas (C–O, by 21%), so it's only loosely called whole."]}}, "Si₃N₄": {"cell": "1.16 nm², 105 atoms before the gas, 1×1 k-points and 540 eV", "whole_molecule": {"held_by": "1 hydrogen bond between its H and the face's N and 2 hydrogen bonds between its O and the face's H", "shortest_distances_Å": {"its H to the face's N": 1.56, "its O to the face's H": 1.89}, "its_most_stretched_bond": "O–H, by 8%", "bader_charge_of_the_bound_molecule_e": -0.1, "binding_energy_eV": {"r²SCAN+rVV10": -1.02, "rev-vdW-DF2": -0.93, "optB88-vdW": -1.04, "HSE06-D3(BJ)": -1.05, "ωB97M-V": -0.95, "spread": "0.12 eV (12%)"}, "vibrations": "calculated", "desorption": {"log10_prefactor_per_second_at_250_C": 18.2, "log10_rate_constant_per_second": {"r²SCAN+rVV10": [6.9, 9.0, 10.5], "rev-vdW-DF2": [7.9, 9.9, 11.2], "optB88-vdW": [6.6, 8.9, 10.3], "HSE06-D3(BJ)": [6.5, 8.8, 10.3], "ωB97M-V": [7.8, 9.8, 11.1], "spread": [1.4, 1.1, 0.9]}}}, "fastest_reaction_by_r²SCAN+rVV10_at_250_C": {"equation": "NH₂* + AcOH → OAc* + NH₃", "doubts": ["Some of these results are doubtful; see the notes after them."], "sort": "condensation of its O–H with the face's N–H group", "lengths_at_its_top_Å": {"O–H, parting": 1.55, "H–N, forming": 1.07, "Si–O, forming": 2.17}, "reaction_energy_with_the_by_product_in_the_gas_eV": {"r²SCAN+rVV10": -0.68, "rev-vdW-DF2": -0.58, "optB88-vdW": -0.68, "HSE06-D3(BJ)": -0.63, "ωB97M-V": -0.69, "spread": "0.11 eV (16%)"}, "desorption_barrier_of_the_by_product_eV": {"r²SCAN+rVV10": 0.33, "rev-vdW-DF2": 0.28, "optB88-vdW": 0.34, "HSE06-D3(BJ)": 0.29, "ωB97M-V": 0.34, "spread": "0.06 eV (18%)"}, "vibrations": "calculated and estimated", "log10_prefactor_per_second_at_250_C": 13.3, "notes_on_the_results": {"doubts": ["Its top has no imaginary vibration among the atoms that were moved, so it's very flat, or needs more of the face to move."]}}, "other_reactions": [{"equation": "AcOH → OAc* + H*, by O–H scission, opening one of the face's Si–N bonds", "notes_on_the_results": {"doubts": ["At 250 °C its product mostly falls back."]}}]}}, "inhibitor_layers": {"W(110)": {"molecules_in_the_cell": 11, "molecules_per_nm2": 7.4, "height_Å": 4.7, "bonds_to_the_face": {"O–W": {"for_each_molecule": 1.9, "mean_Å": 2.08}}, "share_of_the_face_hidden_from_above": 0.98, "widest_opening_from_above_Å": 0.5, "widest_opening_with_one_missing_Å": 0.9, "energy_of_adding_the_first_eV": {"r²SCAN+rVV10": -2.27, "rev-vdW-DF2": -2.1, "optB88-vdW": -2.2, "spread": "0.17 eV (7%)"}, "loss_by_heat": {"equation": "C₂H₃O₂* → C₂H₃O* + O*", "doubts": ["An acid's layer on a metal may also decompose by C–H scission, which wasn't searched, and so may go far sooner than this.", "Some of these results are doubtful; see the notes after them."], "reaction_energy_eV": {"r²SCAN+rVV10": 2.0, "rev-vdW-DF2": 1.94, "optB88-vdW": 1.96, "spread": "0.06 eV (3%)"}, "vibrations": "calculated and estimated", "log10_rate_of_crossing_its_top_per_molecule_per_second": {"r²SCAN+rVV10": [-12.4, -7.5, -4.1], "rev-vdW-DF2": [-11.5, -6.8, -3.5], "optB88-vdW": [-12.0, -7.2, -3.9], "spread": [0.9, 0.7, 0.6]}, "notes_on_the_results": {"doubts": ["By r²SCAN+rVV10 at 250 °C its product mostly falls back, so its rate of crossing is an upper limit on its decomposing by this path.", "In C₂H₃O₂* → C₂H₃O* + O* nothing was followed to the gas. Its products lie where the path ended, which may be far above their lowest places. So the molecule may decompose nearly as fast as it crosses that top.", "The layer is crowded, in that its weakest molecule gains 1.5 eV less than a lone one in r²SCAN+rVV10. Any one molecule's loss can relieve that, so a fast loss may only thin the layer."]}}, "loss_by_H₂O": {"equation": "C₂H₃O₂* + H₂O → AcOH + OH*", "doubts": ["Some of these results are doubtful; see the notes after them."], "reaction_energy_with_the_by_product_in_the_gas_eV": {"r²SCAN+rVV10": 1.15, "optB88-vdW": 1.14}, "the_same_with_the_product_settled_to_a_lower_form_which_the_rates_do_not_use_eV": {"r²SCAN+rVV10": 0.74, "rev-vdW-DF2": 0.55, "optB88-vdW": 0.64, "spread": "0.19 eV (26%)"}, "vibrations": "calculated", "log10_rate_per_molecule_per_second": {"r²SCAN+rVV10": [-23.5, -18.8, -15.6], "rev-vdW-DF2": [-25.2, -20.2, -16.8], "optB88-vdW": [-25.2, -20.1, -16.7], "spread": [1.7, 1.4, 1.2]}, "notes_on_the_results": {"doubts": ["Its saddle is DFT's version of a proposed path's top, and wasn't joined to the reactants and the product, so a higher one may lie on the way.", "The layer is crowded, in that its weakest molecule gains 1.5 eV less than a lone one in r²SCAN+rVV10. Any one molecule's loss can relieve that, so a fast loss may only thin the layer."]}}}, "Si₃N₄": {"form": "a layer of C₂H₃O₂ from AcOH, held by O–Si bonds, in place of some of the face's NH₂ (AcOH + NH₂* → C₂H₃O₂* + NH₃)", "molecules_in_the_cell": 5, "molecules_per_nm2": 4.3, "height_Å": 2.9, "bonds_to_the_face": {"O–Si": {"for_each_molecule": 1.0, "mean_Å": 1.67}}, "hydrogen_bonds": {"the face's N–H to its O": {"for_each_molecule": 0.6, "mean_Å": 2.16}}, "share_of_the_face_hidden_from_above": 0.73, "widest_opening_from_above_Å": 3.4, "widest_opening_with_one_missing_Å": 3.4, "face's_protons_left_in_the_cell": {"N–H": 5}, "energy_of_adding_the_first_eV": {"r²SCAN+rVV10": -0.74, "rev-vdW-DF2": -0.68, "optB88-vdW": -0.79, "HSE06-D3(BJ)": -0.7, "ωB97M-V": -0.77, "spread": "0.11 eV (15%)"}, "loss_by_heat": {"equation": "C₂H₃O₂* + H* → AcOH", "doubts": ["Some of these results are doubtful; see the notes after them."], "note": "In r²SCAN+rVV10 its top is crossed far faster than this, and the rate is set by the escape of what leaves.", "reaction_energy_with_the_by_product_adsorbed_eV": {"r²SCAN+rVV10": 1.95, "rev-vdW-DF2": 1.85, "optB88-vdW": 1.94, "HSE06-D3(BJ)": 1.97, "ωB97M-V": 2.05, "spread": "0.20 eV (10%)"}, "reaction_energy_with_the_by_product_in_the_gas_eV": {"r²SCAN+rVV10": 4.13, "rev-vdW-DF2": 3.84, "optB88-vdW": 4.05, "HSE06-D3(BJ)": 4.16, "ωB97M-V": 4.24, "spread": "0.40 eV (10%)"}, "vibrations": "calculated", "log10_rate_per_molecule_per_second": {"r²SCAN+rVV10": [-30.1, -20.9, -14.6], "rev-vdW-DF2": [-26.7, -18.1, -12.3], "optB88-vdW": [-29.2, -20.1, -14.0], "HSE06-D3(BJ)": [-30.4, -21.1, -14.9], "ωB97M-V": [-31.4, -21.9, -15.5], "spread": [4.7, 3.8, 3.2]}, "notes_on_the_results": {"doubts": ["One of its bonds parts where no saddle was located, so its saddle is that of another stage.", "Its saddle is very loose, or another motion's.", "The layer is crowded, in that its weakest molecule gains 0.3 eV less than a lone one in r²SCAN+rVV10. Any one molecule's loss can relieve that, so a fast loss may only thin the layer."]}}, "loss_by_H₂O": {"equation": "C₂H₃O₂* + H₂O → AcOH + OH*", "doubts": ["Some of these results are doubtful; see the notes after them."], "reaction_energy_with_the_by_product_in_the_gas_eV": {"r²SCAN+rVV10": -0.06, "rev-vdW-DF2": -0.08, "optB88-vdW": 0.02, "HSE06-D3(BJ)": -0.05, "ωB97M-V": 0.03, "spread": "0.11 eV"}, "vibrations": "calculated", "log10_rate_per_molecule_per_second": {"r²SCAN+rVV10": [-3.3, -2.5, -2.0], "rev-vdW-DF2": [-3.9, -3.0, -2.4], "optB88-vdW": [-3.5, -2.7, -2.1], "HSE06-D3(BJ)": [-5.0, -3.9, -3.1], "ωB97M-V": [-4.0, -3.1, -2.5], "spread": [1.7, 1.4, 1.1]}, "notes_on_the_results": {"doubts": ["One of its bonds parts where no saddle was located, so its saddle is that of another stage.", "The layer is crowded, in that its weakest molecule gains 0.3 eV less than a lone one in r²SCAN+rVV10. Any one molecule's loss can relieve that, so a fast loss may only thin the layer."]}}}}, "precursor_on_a_full_layer": {"W(110)": {"cell": "1.48 nm², with 161 atoms in the slab and its layer, 2×2 k-points and a cutoff of 540 eV", "whole_molecule": {"held_by": "no bond or hydrogen bond, going by distances", "shortest_distances_Å": {"its H to an inhibitor's H": 2.24}, "bader_charge_of_the_bound_molecule_e": 0.01, "binding_energy_eV": {"r²SCAN+rVV10": -0.69, "rev-vdW-DF2": -0.57, "optB88-vdW": -0.89, "spread": "0.32 eV (46%)"}, "vibrations": "estimated", "desorption": {"log10_rate_constant_per_second": {"r²SCAN+rVV10": ["at once", "at once", "at once"], "rev-vdW-DF2": ["at once", "at once", "at once"], "optB88-vdW": [11.1, 12.9, "at once"]}}}}, "Si₃N₄": {"cell": "1.16 nm², with 125 atoms in the slab and its layer, 1×1 k-points and a cutoff of 540 eV", "doubts": ["Some of these results are doubtful; see the notes after them."], "not_searched": ["The clean face's reaction Hf(NEtMe)₄ → HfC₁₂H₃₂N₄*, with new covalent bonds, with further changes of bonds wasn't searched here."], "whole_molecule": {"held_by": "no bond or hydrogen bond, going by distances", "shortest_distances_Å": {"its Hf to an inhibitor's H": 3.29}, "height_of_its_Hf_above_the_undisturbed_layer's_highest_heavy_atom_Å": 2.3, "bader_charge_of_the_bound_molecule_e": 0.02, "binding_energy_eV": {"rev-vdW-DF2": -0.85, "optB88-vdW": -1.29, "ωB97M-V": -1.12}, "vibrations": "estimated", "desorption": {"log10_prefactor_per_second_at_250_C": 20.4, "log10_rate_constant_per_second": {"r²SCAN+rVV10": [10.0, 12.0, "at once"], "rev-vdW-DF2": [11.6, "at once", "at once"], "optB88-vdW": [6.4, 9.1, 10.9], "HSE06-D3(BJ)": [10.0, 12.0, "at once"], "ωB97M-V": [8.4, 10.7, 12.3], "spread": [5.2, null, null]}}}, "fastest_reaction_by_r²SCAN+rVV10_at_250_C": {"equation": "N–H* + Hf(NEtMe)₄ → N–Hf(NEtMe)₃* + HNEtMe", "sort": "exchange of its NEtMe with the face's N–H", "lengths_at_its_top_Å": {"N–H, parting": 2.1, "H–N, forming": 1.04, "Hf–N, forming": 3.39}, "reaction_energy_with_the_by_product_in_the_gas_eV": {"r²SCAN+rVV10": -0.32, "rev-vdW-DF2": -0.04, "optB88-vdW": -0.43, "HSE06-D3(BJ)": -0.34, "ωB97M-V": -0.51, "spread": "0.47 eV (147%)"}, "desorption_barrier_of_the_by_product_eV": "The products lie under 0.1 eV higher apart than where the path ended, which may be a strained state.", "vibrations": "calculated and estimated", "log10_prefactor_per_second_at_250_C": 9.9}, "notes_on_the_results": {"doubts": ["The bound precursor comes within 2.6 Å of its periodic image, so its energy includes that contact."]}}}, "precursor_on_a_layer_with_one_molecule_missing": {"W(110)": {"cell": "1.48 nm², with 154 atoms in the slab and its layer, 2×2 k-points and a cutoff of 540 eV", "whole_molecule": {"held_by": "no bond or hydrogen bond, going by distances", "shortest_distances_Å": {"its H to an inhibitor's H": 2.13}, "bader_charge_of_the_bound_molecule_e": 0.01, "binding_energy_eV": {"r²SCAN+rVV10": -0.6, "rev-vdW-DF2": -0.49, "optB88-vdW": -0.78, "spread": "0.29 eV (48%)"}, "vibrations": "estimated", "desorption": {"log10_rate_constant_per_second": {"r²SCAN+rVV10": ["at once", "at once", "at once"], "rev-vdW-DF2": ["at once", "at once", "at once"], "optB88-vdW": [12.4, "at once", "at once"]}}}, "fastest_reaction_by_r²SCAN+rVV10_at_250_C": {"equation": "Hf(NEtMe)₄ → C₁₂H₃₁HfN₄* + H*, by C–H scission", "doubts": ["Some of these results are doubtful; see the notes after them."], "sort": "scission of one of its C–H bonds", "lengths_at_its_top_Å": {"C–H, parting": 1.67}, "reaction_energy_eV": {"r²SCAN+rVV10": 0.79, "rev-vdW-DF2": 1.22, "optB88-vdW": 0.92, "spread": "0.43 eV (54%)"}, "vibrations": "estimated", "log10_prefactor_per_second_at_250_C": 12.3, "notes_on_the_results": {"doubts": ["By r²SCAN+rVV10 at 250 °C its H could return within a second, so its rate holds only if that H is carried off.", "Its saddle wasn't followed down to the reactants and the products."]}}}, "Si₃N₄": {"cell": "1.16 nm², with 121 atoms in the slab and its layer, 1×1 k-points and a cutoff of 540 eV", "doubts": ["Some of these results are doubtful; see the notes after them."], "not_searched": ["The clean face's reaction Hf(NEtMe)₄ → HfC₁₂H₃₂N₄*, with new covalent bonds, with further changes of bonds wasn't searched here."], "whole_molecule": {"held_by": "bonding of its Hf to an inhibitor's O", "shortest_distances_Å": {"its Hf to an inhibitor's O": 2.36}, "height_of_its_Hf_above_the_undisturbed_layer's_highest_heavy_atom_Å": 1.8, "bader_charge_of_the_bound_molecule_e": 0.02, "binding_energy_eV": {"r²SCAN+rVV10": -1.21, "rev-vdW-DF2": -1.03, "optB88-vdW": -1.45, "HSE06-D3(BJ)": -1.16, "ωB97M-V": -1.33, "spread": "0.42 eV (35%)"}, "vibrations": "estimated", "desorption": {"log10_prefactor_per_second_at_250_C": 20.8, "log10_rate_constant_per_second": {"r²SCAN+rVV10": [7.7, 10.2, 11.9], "rev-vdW-DF2": [9.9, 12.0, "at once"], "optB88-vdW": [4.9, 7.9, 10.0], "HSE06-D3(BJ)": [8.3, 10.7, 12.3], "ωB97M-V": [6.3, 9.1, 10.9], "spread": [5.0, 4.1, null]}}}, "fastest_reaction_by_r²SCAN+rVV10_at_250_C": {"equation": "N–H* + Hf(NEtMe)₄ → N–Hf(NEtMe)₃* + HNEtMe", "sort": "exchange of its NEtMe with the face's N–H", "lengths_at_its_top_Å": {"N–H, parting": 1.43, "H–N, forming": 1.23, "Hf–N, forming": 3.86}, "reaction_energy_with_the_by_product_in_the_gas_eV": {"r²SCAN+rVV10": 0.0, "rev-vdW-DF2": 0.28, "optB88-vdW": -0.06, "HSE06-D3(BJ)": 0.06, "ωB97M-V": -0.15, "spread": "0.43 eV"}, "vibrations": "calculated and estimated", "log10_prefactor_per_second_at_250_C": 11.6}, "notes_on_the_results": {"doubts": ["The bound precursor comes within 2.6 Å of its periodic image, so its energy includes that contact."]}}}, "comparison": {"about": "These are calculated steps on ideal slabs, and no forecast of whether or where a film grows, even where the methods agree. A rule that we built on such steps called 22 of 50 published cases of selective deposition rightly (44%), where always saying “no selectivity” gets 25. What follows comes from the same states as the rates above. The precursor's uptake is how often an empty site gains it for at least a second. Where the bound molecule stays that long, every collision is assumed to count, less any that a calculated saddle before that state turns back. Otherwise it's the collisions times the chance of its likeliest reaction that leaves its central atom there. It has a range where a product can fall back or carry that atom off, or where the whole molecule, if it ignored its neighbours, would fill most sites but leaves within a second, as the further step that uses that state up takes a second or no time. Where r²SCAN+rVV10 has a by-product leave within that second, its calculated exit is the further step, and gives no range. By our own criterion the inhibitor stays where a lone molecule takes the layer's form within 100 s at 100 Pa, and then can't return to the gas within a second. A form that loses an H to a metal, or an acidic one to a bare metallic nitride's N or a metal's adsorbed O (whose hop to the metal is assumed), stays instead unless it's over 0.2 eV uphill in free energy, with that H adsorbed or gone as H₂ at 0.1 Pa, and always where we lack the H's energy. The layer is then taken to be complete, unless heat removes one of its molecules, or takes one over the top of a scission on a metal (other than a β hydrogen's), within a second, which may only thin it, and the precursor then has no rate. Nor has it where a form that wouldn't last crosses such a top, or loses one of two fragments other than H, sooner than it returns to the gas. Otherwise, where no form stays the surface is taken to be clean, though a few molecules may still break there, and where only another form does, whose layer wasn't calculated, the precursor has no rate. A layer is full by our own cut-off on what a further molecule gains, and a missing molecule's site is as it was before the inhibitor came. Further bonds, cross-links and reactions of a molecule's leftover ligands are left out, and only a few sorts of loss were searched. A form that has given off a by-product is assumed not to return, though on a hydroxylated oxide it might, by taking a neighbouring OH's proton.", "the_inhibitor's_fate": {"W(110)": {"note": "These leave out a possible way of decomposing, which wasn't searched.", "r²SCAN+rVV10": ["stays", "stays", "stays"], "rev-vdW-DF2": ["stays", "stays", "stays but may not fill its layer"], "optB88-vdW": ["stays", "stays", "stays"]}, "Si₃N₄": {"r²SCAN+rVV10": ["stays", "stays", "stays"], "rev-vdW-DF2": ["stays", "stays", "stays"], "optB88-vdW": ["stays", "stays", "stays"], "HSE06-D3(BJ)": ["stays", "stays", "stays"], "ωB97M-V": ["stays", "stays", "stays"]}}, "log10_of_the_precursor's_uptake_on_W(110)_over_that_on_Si₃N₄": {"without the inhibitor": {"r²SCAN+rVV10": [0.3, 1.7, 2.8], "rev-vdW-DF2": [2.2, 3.5, 4.3], "optB88-vdW": [0.0, 0.3, 1.3], "spread": [2.2, 3.2, 3.0]}}, "at_250_C": {"the inhibitor": "By r²SCAN+rVV10, on W(110) the inhibitor stays, and on Si₃N₄ it stays. On W(110) the layer may decompose far sooner than calculated, by a scission that wasn't searched. On Si₃N₄ H₂O removes a better-held molecule of the layer in very roughly 10^3 s (C₂H₃O₂* + H₂O → AcOH + OH*, -0.1 eV), which may only thin it, as it's crowded. What that leaves can differ from the calculated gap.", "without the inhibitor": "By r²SCAN+rVV10, on W(110) the precursor binds by 3.8 eV and stays, and is assumed to be taken up at every collision, which is an upper limit, as any barrier on its way in is left out. On Si₃N₄ the precursor is taken up by reacting (N–H* + Hf(NEtMe)₄ → N–Hf(NEtMe)₃* + HNEtMe), at about 10^2 s⁻¹. Its calculated uptake is at least tenfold faster on W(110) by r²SCAN+rVV10 and rev-vdW-DF2, but within tenfold on the two by optB88-vdW. It's over 1 s⁻¹ on both by all 3 methods."}}}